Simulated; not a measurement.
{"formula": "Be5Te3Se2", "space_group": "I-4m2", "property": "surface energy and band edges", "of": {"face": "(1 0 0)", "termination": "Be5Te3Se2, with Be5Te3Se2 at 1.94 Å beneath it as cut"}, "method": {"name": "r²SCAN on a slab, with HSE06 for the band edges that are marked so", "program": "dft", "known_error": "In our tests on ten faces, ionisation energies were on average 0.4 eV off in HSE06 and 0.8 in r²SCAN, and up to 1.1 and 1.7 too low (MgO), and seven faces' affinities 0.3 and 0.4 eV off on average, and up to 0.9 and 1.2; the surface energy is untested."}, "notes": ["The band edges are the crystal's own, and leave out the face's states in the gap.", "The cut breaks 5.7 Be–Te (2.42 Å) and 3.8 Be–Se (2.29 Å) bonds per nm², for the two new faces together.", "The slab is bare and stoichiometric. A learned potential (PET-OMat) chose its cut and starting positions, from which r²SCAN relaxed it, with its middle held. A reconstruction may have been missed.", "The remaining notes are on the crystal's structure and ground state.", "The gap in r²SCAN is typically 20 to 30% too narrow, by our tests.", "With spin–orbit coupling a gap in r²SCAN is usually too narrow, so it needn't be nearer the real one than the gap without."], "structure": {"cell": {"a": 3.871, "c": 27.197}, "sites": [["Be", "2a", 0, 0, 0], ["Be", "4e", 0, 0, 0.1968], ["Be", "4e", 0, 0, 0.4098], ["Te", "2c", 0, 0.5, 0.25], ["Te", "4f", 0, 0.5, 0.6437], ["Se", "4f", 0, 0.5, 0.0451]], "relaxed_in": "r²SCAN", "starting_structure": "a calculated one, made by putting other elements into a structure from the Materials Project or the Crystallography Open Database and relaxing it with the learned potential PET-OMat", "slab": {"atoms": 90, "thickness_A": 17.4, "surface_cell": {"a": 3.87, "b": 27.2, "gamma": 90.0}}}, "values": {"surface_energy_J_per_m2": 0.43, "ionisation_energy_eV": 5.49, "electron_affinity_eV": 3.15, "ionisation_energy_hse06_eV": 5.73, "electron_affinity_hse06_eV": 3.08, "gap_at_face_eV": 2.06, "empty_surface_states_below_conduction_bottom_eV": 0.27, "tensile_surface_stress_averaged_over_directions_N_per_m": 0.4, "outer_atoms_move_out_from_slab_middle_A": {"Se": -0.09, "Te": 0.26, "Be": {"least": -0.63, "greatest": -0.34}}}, "ground_state": {"method": "r²SCAN", "program": "dft", "energy_above_hull_meV_per_atom": 34, "magnetic_order": "none"}, "notes_on_the_results": {"notes": ["The values leave out spin–orbit coupling, which takes the crystal's gap from 2.33 to 2.06 eV, and can move both band edges."]}, "run_times": {"this_property": ["The learned potential PET-OMat, first guess at the structure, which DFT may not use (10 atoms): 9 s on 4 vCPUs (Intel Xeon).", "The learned potential PET-OMat, screening and relaxations of candidate slabs, 4 runs (at most 128 atoms): from 24 s (1 face) to 4.5 min (14 faces) on 16 vCPUs, summing to 6.8 min.", "r²SCAN relaxation in a fixed cell, 5 runs (cell with vacuum): from 13 s (40 atoms, 9 k-points, 2 steps) to 52 s (90 atoms, 5 k-points, 5 steps) on 16 vCPUs (AMD EPYC), summing to 3.0 min.", "r²SCAN relaxation in a fixed cell (20 atoms, 9 k-points, cell with vacuum, 6 steps): 36 s on 4 vCPUs (AMD EPYC).", "r²SCAN single point, 12 runs: from 15 s (40 atoms, 16 k-points, cell with vacuum) to 1.9 min (50 atoms, 56 k-points, cell with vacuum) on 16 vCPUs (AMD EPYC), summing to 8.5 min.", "r²SCAN single point, 6 runs: from 15 s (10 atoms, 104 k-points) to 30 s (20 atoms, 16 k-points, cell with vacuum) on 4 vCPUs (AMD EPYC), summing to 1.9 min.", "r²SCAN single point with band energies, 3 runs (cell with vacuum): from 46 s (40 atoms, 16 k-points, bands at 28 k-points) to 2.5 min (90 atoms, 8 k-points, bands at 13 k-points) on 16 vCPUs (AMD EPYC), summing to 5.6 min.", "r²SCAN single point with band energies (10 atoms, 49 k-points, bands at 1 k-point): 7 s on 4 vCPUs (AMD EPYC).", "HSE06 single point with band energies (10 atoms, 49 k-points, bands at 3 k-points): 12 s on 16 vCPUs (AMD EPYC).", "HSE06 single point, 3 runs (cell with vacuum): from 25 s (20 atoms, 9 k-points) to 3.2 min (60 atoms, 4 k-points) on 16 vCPUs (AMD EPYC), summing to 5.7 min.", "Together these used 8.1 vCPU-hours.", "These runs were for 5 cuts of its faces together."]}}